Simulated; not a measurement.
{"formula": "Co3Ni", "space_group": "P6_3/mmc", "property": "magnetic ground state among collinear orders", "method": {"name": "r²SCAN", "program": "dft", "known_error": "On metals of V to Ni other than oxides and halides in our tests, it told rightly whether a magnet has a net moment or is an antiferromagnet in 82 of 96, made strong magnets' net moments 14% too large on average, and gave moments to 13 of 22 that have no magnetic order. Its competing phases and elements may have used one too. Put on one zero, their energies agreed within 0.13 meV per atom in nine of ten, but about one magnetic run in fifty ended in another state."}, "notes": ["The moments are spins alone, and a site's is that within a sphere whose radius is about 0.4 of its atom's shortest bond.", "Moments that are too large can reverse the polarisation's sign, as they do in iron.", "In our tests r²SCAN made most magnetic metals' net moments too large, a few by over half. A weak moment can be several times too large, and even a large one may not be real."], "caution": "Some of these results are doubtful; see the notes after them.", "structure": {"cell": {"a": 4.948, "c": 3.999}, "sites": [["Co", "6h", 0.835, 0.67, 0.25], ["Ni", "2c", "1/3", "2/3", 0.25]], "relaxed_in": "r²SCAN", "starting_structure": "a calculated one from the Materials Project"}, "values": {"magnetic_order": "ferromagnetic", "kind_of_order_is_decided_in_this_method": true, "net_moment_μB_per_formula_unit": 6.06, "magnetisation_T": 1.67, "site_moments_μB": {"Co": 1.94, "Ni": 0.71}, "spin_polarisation_at_fermi_level_percent": -48, "list_of_orders": [{"order": "parallel spins", "energy_meV_per_magnetic_atom": 0}, {"order": "spins opposed in none of the Co–Co pairs at 2.45 Å and 1/3 of the Co–Ni pairs at 2.47 Å (0.3 μB on Ni)", "energy_meV_per_magnetic_atom": 134}, {"order": "spins opposed in 1/3 of the Co–Co pairs at 2.45 Å and 1/4 of the Co–Ni pairs at 2.47 Å (0.5 μB on Ni)", "energy_meV_per_magnetic_atom": 179}]}, "ground_state": {"method": "r²SCAN", "program": "dft", "energy_above_hull_meV_per_atom": 0}, "notes_on_the_results": {"notes": ["By their coarse meshes of k-points, the list's energies can be several meV off.", "The polarisation is averaged over about 0.1 eV, and is negative since it favours the minority spin.", "This is the lowest state found from 12 collinear starts. The list's distances and energies, per Co or Ni atom, are from rougher runs with fewer k-points, on the structure relaxed from parallel spins. With the two compared states relaxed and with the full k-points, the best other state lies 122 meV per Co or Ni atom higher. The list leaves out further states, from +184 up."]}}